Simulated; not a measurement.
{"formula": "Li3Sc3HfS8", "space_group": "R-3m", "property": "spin–orbit splittings at the band edges", "method": {"name": "r²SCAN with spin–orbit coupling", "program": "dft", "known_error": "In our tests on 11 semiconductors with no atom heavier than tellurium, r²SCAN's split-off energies were typically 5% under the measured ones (in Carrier and Wei, arXiv:cond-mat/0403409), while its gaps are usually too narrow, and its spin splittings have had only one test against measurement (Sakano et al., arXiv:1205.3005)."}, "notes": ["The bands, and so the gap, were made self-consistent with spin–orbit coupling, with no atom moved.", "The crystal has an inversion, which with time reversal keeps every level twofold, so no band's spins are split.", "The remaining notes are on the crystal's structure and ground state.", "The gap in r²SCAN is typically 20 to 30% too narrow, by our tests."], "structure": {"cell": {"a": 7.373, "c": 18.329}, "sites": [["Li", "9d", 0.5, 0, 0.5], ["Sc", "9e", 0.5, 0, 0], ["Hf", "3a", 0, 0, 0], ["S", "6c", 0, 0, 0.2538], ["S", "18h", 0.1643, 0.8357, 0.0787]], "relaxed_in": "r²SCAN", "starting_structure": "a calculated one from the Alexandria database"}, "values": {"r²SCAN_gap_without_the_coupling_eV": 1.72, "r²SCAN_gap_with_the_coupling_eV": 1.67, "valence_top_at": "Γ", "conduction_bottom_at": "Γ", "valence_split_off_energy_eV": 0.13, "valence_spin_splitting_meV": 0, "valence_spin_splitting_coefficient_α_eV_Å": 0, "conduction_spin_splitting_meV": 0, "conduction_spin_splitting_coefficient_α_eV_Å": 0}, "ground_state": {"method": "r²SCAN", "program": "dft", "energy_above_hull_meV_per_atom": 3, "magnetic_order": "none"}, "notes_on_the_results": {"notes": ["Without the coupling, the valence edge at Γ has three levels within 102 meV. With it, the second pair of levels there lies 53 meV lower than the first, and the third 186 meV lower. That fits one threefold level which the crystal field has split, with a split-off energy of 130 meV, though the levels' orbitals weren't examined.", "Without the coupling, the conduction edge at Γ has three levels within 77 meV. With it, the second pair of levels there lies 82 meV higher than the first, and the third 101 meV higher. The closest fit to one threefold level has a split-off energy of 50 meV. That doesn't count as a value, since unrelated levels can fit so small an energy by chance."]}, "run_times": {"this_property": ["r²SCAN+SOC single point with band energies (15 atoms, 3×3×3 k-mesh, with a search for the band edges over many further k-points): 13 s on 16 vCPUs (Intel Xeon)."]}}